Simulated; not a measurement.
{"formula": "NbSe2", "space_group": "P6_3/mmc", "property": "orbital make-up of the electronic states", "method": {"name": "r²SCAN+rVV10, with Löwdin's projections of the states", "program": "our DFT code", "known_error": "In our tests on 61 crystals, our DFT code and VASP agreed within 0.05 eV on a centre and 1 point on a share nine times in ten, but another choice of orbitals often changes a share by 10 to 60% of itself, and typically moves a centre by 0.1 eV, or by 0.3 for an early metal's d and 0.7 for a metal's p."}, "notes": ["Our DFT code projects the states on free atoms' orbitals, made orthogonal by Löwdin's method, and our own script averages over energy, so counts and shares are approximate.", "A shell's centre is the mean energy of the middle 80% of its filled states, over all its element's atoms, and its marks are the means around their 10% and 90% points. Its count includes its share of the bonds, so a formally empty shell has one too.", "Energies are from the Fermi level, and states are counted down to −17 eV. A shell may have gaps between its marks, so its centre is a mean and needn't be a level. Weight in a distant band can pull a mark far out, and the centre too.", "Densities of states are of both spins, and are converged to about 5%, except beside narrow peaks and in dips. Those at the Fermi level are averaged over about 0.1 eV, so beside a steep edge they take in its tail.", "The rest of the states lies in shells that aren't named, such as most elements' outer s, or in no orbital, as between the atoms. Most metals' empty p shells aren't projected on, so their neighbours' counts and shares take in part of that weight.", "These states are calculated without spin–orbit coupling, which would split Se 4p.", "The remaining notes are on the crystal's structure and ground state.", "r²SCAN+rVV10 can give a metal moments that are too large, or that the real one lacks, and can choose the wrong order."], "caution": "The crystal's structure or ground state is in some doubt; see the notes after the results.", "values": {"filled_shells": {"Nb 4d": {"electrons_per_atom": 4.1, "centre_eV": null, "lower_mark_eV": null, "upper_mark_eV": -0.5}, "Se 4p": {"electrons_per_atom": 4.3, "centre_eV": -3.24, "lower_mark_eV": -5.2, "upper_mark_eV": -1.3}}, "states_at_the_fermi_level_per_eV_per_atom": 0.49, "mean_states_per_eV_per_atom_in_ranges_from_the_fermi_level": {"−1.5 to 0 eV": 0.44, "−0.3 to 0 eV": 0.38, "0 to 0.3 eV": 0.6, "0 to 1.5 eV": 0.42}, "shares_at_the_fermi_level_percent": {"Nb 4d": 72, "Se 4p": 24, "the rest": 4}, "states_at_the_fermi_level_per_eV_per_atom_of_its_element": {"Nb 4d": 1.07, "Se 4p": 0.18}}, "structure": {"cell": {"a": 3.481, "c": 25.187}, "sites": [["Nb", "2a", 0, 0, 0], ["Nb", "2b", 0, 0, 0.25], ["Se", "4f", "1/3", "2/3", 0.0655], ["Se", "4f", "1/3", "2/3", 0.6842]], "relaxed_in": "r²SCAN+rVV10", "starting_structure": "a calculated one from the Materials Project"}, "ground_state": {"method": "r²SCAN+rVV10", "program": "our DFT code", "energy_above_hull_meV_per_atom": 21, "magnetic_order": "antiferromagnetic"}, "notes_on_the_results": {"notes": ["Part of Nb 4d lies far down, among the s bands, which pull its lower mark down to −8.3 eV, and can pull its centre too, which comes out at −3.06 eV, so neither is given as a value.", "Within 1.5 eV of the Fermi level the density of states, per eV and atom and averaged over about 0.1 eV, is highest (0.86) at the lower end of that range. Within 1.5 eV of the Fermi level it is lowest (0.18) at +0.75 eV.", "The remaining notes are on the crystal's structure and ground state.", "The crystal lies 21 meV per atom above another structure of this formula, a measured one (COD 1539310) in space group P6_3/mmc too but with its atoms arranged differently.", "In its magnetic order, a distortion shifts atoms by up to 0.01 Å, which is averaged out in the structure that is given."]}, "run_times": {"this_property": ["Our DFT code, r²SCAN+rVV10 single point with density of states (48 atoms, 90 k-points, 342-point k-mesh for the density of states, spin-polarised): 11 min on 16 vCPUs (AMD EPYC)."]}}